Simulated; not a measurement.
{"formula": "Ni14AlP", "space_group": "P4/mmm", "property": "magnetocrystalline anisotropy and orbital moments", "method": {"name": "r²SCAN with spin–orbit coupling, in the projected form, by second variation, summed by tetrahedra, without the spins' canting", "program": "dft", "known_error": "On 20 ferromagnetic metals in our tests, given their measured structures and orders, it had the measured easy direction for 16 and the anisotropy constant within a factor of two for 10, but another order can reverse its sign. r²SCAN has no unique form for spins that can tilt. On 60 random magnets with small cells, in the DFT code but with smearing, older PAW data and coarser k-meshes, the spin–orbit part in its multicollinear form, which we trust less, differed from the projected form's by a median of 21%, and had the other sign for 6."}, "notes": ["The anisotropy is for 0 K, and includes the dipolar energy. We haven't tested the orbital moments against measurements.", "An element's sites are numbered as they come in the structure.", "The remaining notes are on the crystal's structure and ground state.", "r²SCAN can give a metal moments that are too large, or that the real one lacks, and can choose the wrong order."], "caution": "Some of these results are doubtful; see the notes after them.", "values": {"anisotropy_constant_MJ_per_m3": -0.071, "anisotropy_energy_meV_per_magnetic_atom": -0.0062, "easy_plane_at_right_angles_to": "c", "direction_is_clear_of_the_k_point_error": false, "spin_magnetisation_T": 0.54, "orbital_moments_μB": {"spins along c": {"Ni1": 0.073, "Ni2": 0.074, "Ni3": 0.016, "Ni4": 0.045, "Ni5": 0.036}, "spins along a": {"Ni1": 0.078, "Ni2": 0.082, "Ni3": 0.023, "Ni4": 0.049, "Ni5": 0.032}}}, "structure": {"cell": {"a": 4.952, "c": 6.912}, "sites": [["Ni", "1a", 0, 0, 0], ["Ni", "1c", 0.5, 0.5, 0], ["Ni", "2e", 0, 0.5, 0.5], ["Ni", "2f", 0, 0.5, 0], ["Ni", "8r", 0.2532, 0.2532, 0.2503], ["Al", "1b", 0, 0, 0.5], ["P", "1d", 0.5, 0.5, 0.5]], "relaxed_in": "r²SCAN", "starting_structure": "a calculated one from the Alexandria database"}, "ground_state": {"method": "r²SCAN", "program": "dft", "energy_above_hull_meV_per_atom": 93, "magnetic_order": "ferromagnetic"}, "notes_on_the_results": {"notes": ["Spin–orbit coupling is added to the collinear state by second variation. In r²SCAN the spin moments within atomic spheres are Ni1 0.77, Ni2 0.87, Ni3 0.39, Ni4 0.77, Ni5 0.58, Al −0.04 μB. The magnetic atoms are taken to be those of Ni1, Ni2, Ni4 and Ni5.", "The spins come out lying in the plane at right angles to c. Along c they cost 0.0062 meV per magnetic atom more, so K = −0.071 MJ/m³, to within about 0.069 from the k-points and how they are summed. K is too near its error, so which direction is easier isn't settled.", "In meV per magnetic atom, the energy along a less that along c is made of −0.0010 from spin–orbit coupling in second variation with smearing, −0.0039 from removing the smearing and −0.0013 from the dipolar fields between the atoms (without a sample's shape). Half the change in each element's spin–orbit energy is Ni −0.0006, Al +0.0000, P +0.0007. That splits what two elements cause together equally between them, and would add up to the first part if second order were exact. Here the shares add up to +0.0002, which is far from it, so they are at best a rough guide to which element causes the anisotropy.", "Orbital moments are means over a site's atoms, projected on orthogonalised (Löwdin) atomic orbitals, in second variation, and positive where parallel to the atom's spin.", "The anisotropy field 2|K|/M would be 0.331 T, but no field, magnetic hardness or energy product is given as a value, since K's sign isn't settled.", "The dipolar part is summed over the spin density of the run without spin–orbit coupling. It leaves out each atom's field on itself, taking an atom to be all the points that lie nearest to it. With touching spheres as the atoms, it would be −0.0012 meV per magnetic atom, in place of −0.0013.", "In its projected form, r²SCAN sees the spin density only along the direction that is being tested, so a tilt of the spins away from that direction has no exchange field. Symmetry lets the spins cant when they lie along some of these directions. The projected form leaves out the energy of that canting, which can exceed the whole anisotropy, and reverse its sign.", "By the DFT code's own check, second variation's spin–orbit part may be off even in sign, through terms of higher order in the coupling or too coarse a k-mesh.", "By the DFT code's own check, the state without spin–orbit coupling may be unstable. No lower one was sought, and it could have another anisotropy.", "The finest k-mesh has 1,728 points. The directions' energies are summed on it by tetrahedra, which have no smearing but converge more slowly with the k-mesh. The density, the spin and orbital moments and the elements' shares have a Gaussian smearing of 0.1 eV. The PAW data and the cutoff, of 528 eV, are the defaults of the DFT code."]}, "run_times": {"this_property": ["r²SCAN single point (16 atoms, 216 k-points, spin-polarised): 19 s on 8 vCPUs (Intel Xeon).", "NumPy and SciPy, dipolar sum over the spin density: 5 s on 8 vCPUs (Intel Xeon).", "r²SCAN single point with force-theorem magnetic anisotropy, continued from the converged state (16 atoms, 216 k-points, 1,728-point k-mesh for the non-self-consistent bands, spin-polarised): 2.5 min on 8 vCPUs (Intel Xeon).", "Together these used 23 vCPU-minutes."]}}